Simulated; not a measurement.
{"formula": "AgSc6S4", "space_group": "Cmcm", "property": "band gap", "method": {"name": "HSE06, without phonons or spin–orbit coupling", "program": "dft", "known_error": "In our tests HSE06 closed several narrow gaps, of up to 0.3 eV, and an optical one of 0.75 eV. A zero can also be false where the real crystal has a lower symmetry."}, "notes": ["The calculation keeps the crystal's symmetry, so it could miss a gap that needs orbitals or charges to order, or atoms to pair."], "structure": {"cell": {"a": 3.666, "b": 12.104, "c": 18.889}, "sites": [["Ag", "4c", 0, 0.1641, 0.25], ["Sc", "4a", 0, 0, 0], ["Sc", "4c", 0, 0.8428, 0.25], ["Sc", "8f", 0, 0.274, 0.0864], ["Sc", "8f", 0, 0.454, 0.6621], ["S", "8f", 0, 0.0891, 0.6228], ["S", "8f", 0, 0.3608, 0.5401]], "relaxed_in": "r²SCAN", "starting_structure": "a guess, made by putting other elements into another crystal's structure, and relaxing or resizing it with learned potentials"}, "values": {"band_gap_eV": 0.0}, "ground_state": {"method": "r²SCAN", "program": "dft", "energy_above_hull_meV_per_atom": 0, "band_gap_eV": 0.0, "magnetic_order": "none"}, "run_times": {"this_property": ["HSE06 single point with band energies (22 atoms, 54 k-points, bands at 13 k-points): 53 s on 32 vCPUs (AMD EPYC).", "HSE06 single point (22 atoms, 54 k-points): 33 s on 32 vCPUs (AMD EPYC).", "Together these used 46 vCPU-minutes."]}}